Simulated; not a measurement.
{"formula": "Zr3FeRu2", "space_group": "P4/mmm", "property": "plasma frequency and Fermi velocity", "method": {"name": "r²SCAN", "program": "The DFT code and BoltzTraP2 26.3.1", "known_error": "In our tests on 28 metals, its plasma frequencies missed the measured ones by 13% in the median and were mostly too high, most of all in the magnets Fe and FeSn, at 1.7 and 2.6 times the measured."}, "notes": ["BoltzTraP2 interpolated the bands from 1740 irreducible k-points. The sums over the Fermi surface are at 300 K, without spin–orbit coupling. The plasma frequency is Drude's, unscreened. All electrons are taken to have one mean free path λ, which isn't calculated. Correlations that make electrons heavier are left out.", "These are the figures of the magnetic order that is given, and can change much with that order.", "The remaining notes are on the crystal's structure and ground state.", "r²SCAN puts the magnetic metals Cr, Fe and Co too low in energy beside many of their compounds, so one that has been made can seem unstable, most of all where that element is among its competing phases.", "r²SCAN can give a metal moments that are too large, or that the real one lacks, and can choose the wrong order."], "values": {"plasma_frequency_eV": 3.57, "rms_fermi_velocity_1e5_m_per_s": 4.72, "resistivity_times_mean_free_path_1e-16_ohm_m2": 20.6, "lowest_plasma_frequency_eV": 2.8, "highest_plasma_frequency_eV": 3.91, "resistivity_times_mean_free_path_along_best_axis_1e-16_ohm_m2": 17.0, "resistivity_times_mean_free_path_along_worst_axis_1e-16_ohm_m2": 35.7}, "structure": {"cell": {"a": 3.243, "c": 9.682}, "sites": [["Zr", "1a", 0, 0, 0], ["Zr", "2g", 0, 0, 0.3385], ["Fe", "1d", 0.5, 0.5, 0.5], ["Ru", "2h", 0.5, 0.5, 0.1675]], "relaxed_in": "r²SCAN", "starting_structure": "a calculated one from the Alexandria database"}, "ground_state": {"method": "r²SCAN", "program": "dft", "energy_above_hull_meV_per_atom": 37, "magnetic_order": "antiferromagnetic"}, "notes_on_the_results": {"notes": ["The plasma frequency is 3.91 eV in the ab plane and 2.80 along c, with a root mean square of 3.57. On their own k-mesh, these sums have 0.37 states per eV and atom at the Fermi level.", "The resistivity times λ is 17.0 × 10⁻¹⁶ Ω m² in the ab plane and 35.7 along c, with a harmonic mean of 20.6."]}, "run_times": {"this_property": ["r²SCAN single point with band energies, 13 runs (12 atoms, 484 k-points, spin-polarised): from 20 s (bands at 56 k-points) to 63 s (bands at 272 k-points) on 16 vCPUs, summing to 8.7 min.", "BoltzTraP2, band interpolation and Boltzmann transport, 5 runs (12 atoms, 14 bands): from 5 s (56 irreducible k-points) to 28 s (1,740 irreducible k-points) on 4 vCPUs (AMD EPYC), summing to 57 s.", "Together these used 2.4 vCPU-hours."]}}